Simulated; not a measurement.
{"conductor": "TiSi2 (C54)", "space_group": "Fddd", "boundary": "(131) twin boundary", "disorientation_deg": 67, "guest": "W in place of Ti", "series": ["The resistance that guests add to the (131) twin boundary of TiSi2 (C54)", "The resistance that W adds to conductors' grain boundaries"], "method": "Landauer transmission at zero bias between two semi-infinite perfect crystals, from plane-wave PAW DFT in our DFT code, in r²SCAN, PBEsol and LAK (the meta-GGA of Lebeda, Aschebrock and Kümmel), all on one structure. The junction's potential comes from a slab of 132 atoms, with about 15 Å or more of each crystal, k-points that span 38 Å or more, a Gaussian smearing of 0.1 eV and no search for lower electronic states. Each crystal's potential comes from a bulk run of its own. The plane waves fade out smoothly around 360 eV in r²SCAN, 330 eV in PBEsol and 570 eV in LAK. The conductance per area, G, is averaged over the electrons' energies at 300 K, with the atoms at rest, and is summed over 744 inequivalent k-points in r²SCAN, which the program refined. With G₁ and G₂ the perfect crystals' ballistic conductances, the specific resistance is 1/G − (1/G₁ + 1/G₂)/2, a formula that takes the arriving electrons' directions to be randomised. 1 fΩ m² is 10⁻¹⁵ Ω m². Those sizes and methods are of the cell with 2.74 guests per nm². The clean boundary has the same cutoffs, in its own repeat.", "structure_found_by": "The clean boundary is flat, ordered and at 0 K. 1,175 trials on interatomic potentials, ranked by the learned potential PET-MAD, proposed its forms, at the crystal's own composition. r²SCAN relaxed the best in a periodic bicrystal, whose boundaries are about 14 Å apart, and this is the lowest that ended soundly, or the simplest that ties with it. It was then set between two perfect crystals at r²SCAN's lattice, which were held at the offset of that bicrystal's grains, and r²SCAN relaxed the 21 Å between them again, in a slab with about 7 Å or more of each. At 1.37 guests per nm², a learned potential proposed the guest's sites, r²SCAN relaxed 7 of them, and the lowest sound one was taken. Each denser cell starts from that site in a smaller repeat, with no new search, so it needn't be the lowest form at its coverage, and whether it would form wasn't calculated. Every cell was relaxed as a bicrystal with guests at one of its two boundaries, whose grains could part and slide, and then between perfect crystals as the clean one was. The guests are an ordered array, and not a random one. The dilute guest had no moment over 0.1 μB, so no cell has spin.", "tests": "On 15 ordered grain boundaries in 11 conductors, 25 Å of each crystal in the slab changed the resistance by at most 0.5%. Relaxing a region about 10 Å thicker around each of those boundaries changed its resistance by at most 2%. As a second code, SIESTA with TBtrans repeated 200 of our smaller ordered boundaries in PBEsol, on the same structures and by the same formula. Of those, 95 had a guest, and 183 were drawn at random. It gave no result on 2 more. Our DFT code's whole resistance differed from SIESTA's by a median 1.3%, and by at most 20%. In seven null tests, in which the guest was the host's own atom in a shaken supercell, the resistance came within 1.5% of the clean boundary's, and our margin for a real change is twice that. Without the refined run, what the guests add in the main method moved by a median 0.2% of the clean boundary's resistance, and by at most 3%, in 51 cells of 19 cases. A null test at copper's coherent twin was then 3.6% off, so without that run the margin is 7% at a boundary that reflects under a tenth.", "lab_check": "We found no usable measurement of what a known amount of an impurity adds to a boundary's resistance. On elemental metals' clean boundaries this method missed its lab check, as in earlier studies, since real polycrystals resisted up to several times as much.", "the_dilute_site": {"about": "In r²SCAN, PBEsol and RPBE, on r²SCAN's structures, scaled to each method's lattice, at a fixed length and at 0 K. A negative energy favours the boundary over the guest's lowest such site in the bulk. In 20 tests, twice the area moved such an energy by about 0.04 eV on average (3 to 6% of the mean size), and by 0.2 eV at most. The lab check above isn't of these energies.", "sort": "in place of Ti", "distance_from_the_boundary's_plane_A": 0.4, "segregation_energy_eV": {"r²SCAN": 0.09, "PBEsol": 0.1, "RPBE": 0.08}}, "by_coverage": [{"guests_per_nm2": 1.37, "guests'_spacing_along_their_rows_and_between_those_A": [8.3, 8.8], "doubts": ["Some of these results are doubtful; see the notes after them."], "results": {"r²SCAN": {"specific_resistance_fOhm_m2": 2.21, "conductance_per_fOhm_m2": 0.2623, "perfect_crystal's_ballistic_conductance_per_fOhm_m2": 0.624, "percent_of_channels_reflected": 57.9, "program's_estimate_of_the_k_sum's_error_in_the_conductance_percent": 0.7}, "PBEsol": {"specific_resistance_fOhm_m2": 2.18, "conductance_per_fOhm_m2": 0.2644, "perfect_crystal's_ballistic_conductance_per_fOhm_m2": 0.623, "percent_of_channels_reflected": 57.6, "program's_estimate_of_the_k_sum's_error_in_the_conductance_percent": 0.7}, "LAK": {"specific_resistance_fOhm_m2": 2.17, "conductance_per_fOhm_m2": 0.2658, "perfect_crystal's_ballistic_conductance_per_fOhm_m2": 0.628, "percent_of_channels_reflected": 57.7, "program's_estimate_of_the_k_sum's_error_in_the_conductance_percent": 0.7}}, "clean_boundary's_specific_resistance_fOhm_m2": {"r²SCAN": 1.94, "PBEsol": 1.92, "LAK": 1.91}, "added_resistance_fOhm_m2": {"r²SCAN": 0.27, "PBEsol": 0.26, "LAK": 0.26}, "added_as_percent_of_the_clean": {"r²SCAN": 14, "PBEsol": 13, "LAK": 14}, "agreement": "All 3 methods with a value have it raise the resistance, by 13% to 14%.", "in_r²SCAN": {"guest's_neighbours_within_1.25_times_its_shortest_bonds_A": {"Si": [2.55, 2.58, 2.6, 2.6, 2.65, 2.66, 2.67, 2.69, 2.76, 2.83], "Ti": [3.15, 3.19]}, "widening_over_the_clean_boundary_A": -0.02, "grains'_slide_from_the_start_A": 0.02, "largest_change_in_a_distance_under_3.5_A_from_the_start_A": 0.02, "guest's_Bader_charge_e": 0.16}, "notes_on_the_results": {"doubts": ["In r²SCAN and PBEsol and LAK this cell or the clean one lacks the second, refined self-consistent run, so their difference is less sure."]}}, {"guests_per_nm2": 2.74, "guests'_spacing_along_their_rows_and_between_those_A": [4.9, 7.5], "doubts": ["Some of these results are doubtful; see the notes after them."], "results": {"r²SCAN": {"specific_resistance_fOhm_m2": 2.58, "conductance_per_fOhm_m2": 0.239, "perfect_crystal's_ballistic_conductance_per_fOhm_m2": 0.623, "percent_of_channels_reflected": 61.7, "program's_estimate_of_the_k_sum's_error_in_the_conductance_percent": 0.7}, "PBEsol": {"specific_resistance_fOhm_m2": 2.52, "conductance_per_fOhm_m2": 0.2423, "perfect_crystal's_ballistic_conductance_per_fOhm_m2": 0.622, "percent_of_channels_reflected": 61.1, "program's_estimate_of_the_k_sum's_error_in_the_conductance_percent": 0.7}, "LAK": {"specific_resistance_fOhm_m2": 2.55, "conductance_per_fOhm_m2": 0.2415, "perfect_crystal's_ballistic_conductance_per_fOhm_m2": 0.628, "percent_of_channels_reflected": 61.5, "program's_estimate_of_the_k_sum's_error_in_the_conductance_percent": 0.7}}, "clean_boundary's_specific_resistance_fOhm_m2": {"r²SCAN": 1.94, "PBEsol": 1.92, "LAK": 1.91}, "added_resistance_fOhm_m2": {"r²SCAN": 0.64, "PBEsol": 0.6, "LAK": 0.64}, "added_as_percent_of_the_clean": {"r²SCAN": 33, "PBEsol": 31, "LAK": 33}, "agreement": "All 3 methods with a value have it raise the resistance, by 31% to 33%.", "in_r²SCAN": {"guest's_neighbours_within_1.25_times_its_shortest_bonds_A": {"Si": [2.55, 2.58, 2.59, 2.62, 2.65, 2.65, 2.66, 2.68, 2.75, 2.84], "Ti": [3.16, 3.2]}, "widening_over_the_clean_boundary_A": -0.04, "grains'_slide_from_the_start_A": 0.06, "largest_change_in_a_distance_under_3.5_A_from_the_start_A": 0.08, "guest's_Bader_charge_e": 0.15}, "notes_on_the_results": {"doubts": ["In r²SCAN and PBEsol and LAK this cell or the clean one lacks the second, refined self-consistent run, so their difference is less sure."]}}], "the_boundary": {"about": "In r²SCAN, for the clean boundary in the periodic bicrystal. A bond joins unlike atoms within 3.47 Å. An atom is disturbed if its neighbours lie, as a root mean square, over a tenth of the shortest bond from their places in either grain.", "lattice_constants_A": [4.779, 8.228, 8.521], "energy_J_m2": 0.543, "excess_volume_A3_per_A2": -0.03, "repeat's_area_A2": 36.6, "the_boundary's_plane_is": "no mirror or glide plane", "disturbed_atoms_per_nm2": 32.8, "net_bonds_missing_per_nm2": 2.7, "shortest_distances_A": {"bicrystal": {"Si–Si": 2.42, "Si–Ti": 2.49, "Ti–Ti": 3.11}, "bulk": {"Si–Si": 2.52, "Si–Ti": 2.55, "Ti–Ti": 3.19}}}, "structure_at_2.74_guests_per_nm2": {"guest's_place_among_the_atoms_between_counted_from_0": 27, "repeat_in_the_plane_A": [[4.885, 0.0, 0.0], [1.3787, 7.4844, 0.0]], "lower_crystal": {"fills_the_heights_below_A": 2.974, "vectors_A": [[-4.885, 0.0, 0.0], [-1.3787, -7.4844, 0.0], [-2.5475, -3.482, 2.2912]], "atoms_A": [["Ti", 2.491, 3.42, 12.425], ["Ti", 3.765, 4.031, 9.561], ["Si", 5.039, 3.906, 5.58], ["Si", 5.039, 5.376, 7.814], ["Si", 3.765, 2.504, 7.241], ["Si", 3.765, 5.557, 11.881]]}, "atoms_between_A": [["Si", 3.869, 4.857, 3.236], ["Ti", 5.04, 2.382, 3.265], ["Si", 2.7, 7.389, 3.295], ["Si", 1.427, 5.992, 4.956], ["Ti", 2.598, 3.512, 4.986], ["Si", 3.763, 1.036, 5.014], ["Si", 1.318, 1.372, 5.519], ["Ti", 3.868, 6.379, 5.546], ["Si", 5.042, 3.905, 5.575], ["Si", 3.763, 2.507, 7.229], ["Ti", 0.054, 0.031, 7.286], ["Si", 2.592, 5.04, 7.3], ["Si", 5.031, 5.381, 7.807], ["Ti", 1.315, 2.902, 7.852], ["Si", 2.498, 0.422, 7.862], ["Si", 2.613, 6.513, 9.525], ["Ti", 3.768, 4.031, 9.555], ["Si", 4.917, 1.54, 9.566], ["Si", 2.462, 1.895, 10.066], ["Si", 1.33, 4.422, 10.127], ["Ti", 5.049, 6.89, 10.155], ["Si", 4.963, 3.116, 11.865], ["Ti", 1.268, 0.598, 11.947], ["Si", 3.775, 5.612, 11.956], ["Si", 3.72, 1.055, 12.17], ["Si", 1.357, 5.806, 12.245], ["Ti", 2.508, 3.445, 12.361], ["W", 4.926, 4.586, 14.111], ["Si", 1.101, 2.161, 14.148], ["Si", 3.697, 6.944, 14.165], ["Si", 6.116, 6.782, 14.607], ["Ti", 3.572, 1.645, 14.668], ["Si", 2.5, 4.103, 14.861], ["Ti", 1.193, 0.529, 16.346], ["Si", 3.756, 5.566, 16.404], ["Si", 4.889, 2.99, 16.464], ["Si", 2.444, 2.682, 16.93], ["Ti", 1.313, 5.132, 16.955], ["Si", 3.643, 0.142, 17.003], ["Si", 4.91, 1.524, 18.683], ["Ti", 3.743, 4.0, 18.687], ["Si", 2.56, 6.477, 18.731], ["Si", 5.01, 6.14, 19.23], ["Ti", 2.467, 1.131, 19.243], ["Si", 1.3, 3.615, 19.299], ["Si", 2.569, 5.012, 20.944], ["Ti", 0.019, 0.001, 20.973], ["Si", 3.733, 2.476, 21.006], ["Si", 1.291, 2.136, 21.518], ["Ti", 5.008, 4.614, 21.542], ["Si", 3.842, 7.092, 21.581], ["Si", 3.736, 1.005, 23.236], ["Ti", 2.568, 3.484, 23.264], ["Si", 1.399, 5.958, 23.289]], "upper_crystal": {"fills_the_heights_above_A": 23.553, "vectors_A": [[4.885, 0.0, 0.0], [1.3787, 7.4844, 0.0], [2.5475, 3.482, 2.2912]], "atoms_A": [["Ti", 3.841, 4.092, 26.13], ["Ti", 2.568, 3.482, 23.266], ["Si", 1.294, 3.607, 19.285], ["Si", 1.294, 2.137, 21.519], ["Si", 2.568, 5.008, 20.947], ["Si", 2.568, 1.956, 25.586]]}}, "notes_on_the_results": {"doubts": ["In r²SCAN the guest hardly binds to this boundary, if at all, so it wouldn't gather there. Its site lies 0.4 Å from the plane."]}, "run_times": ["r²SCAN relaxation between two leads, in our DFT code (90 atoms): 16 s on one H200.", "r²SCAN relaxation of a bicrystal and its third vector, in our DFT code, 2 runs (144 atoms): 183 to 300 s each on 32 vCPUs (AMD EPYC 9755, Intel Xeon).", "r²SCAN relaxation between two leads, in our DFT code (180 atoms): 434 s on 32 vCPUs (AMD EPYC 9755).", "r²SCAN transmission in our DFT code (264 atoms): 206 s on one H100.", "PBEsol transmission in our DFT code (264 atoms): 187 s on one H100.", "LAK transmission in our DFT code (264 atoms): 314 s on one H100.", "r²SCAN transmission in our DFT code, 2 runs (132 atoms): 889 to 1,988 s each on 32 vCPUs (AMD EPYC, AMD EPYC 9755).", "PBEsol transmission in our DFT code, 2 runs (132 atoms): 740 to 2,165 s each on 32 vCPUs (AMD EPYC, Intel Xeon).", "LAK transmission in our DFT code, 2 runs (132 atoms): 1,360 to 2,499 s each on 32 vCPUs (AMD EPYC, Intel Xeon).", "r²SCAN relaxation of a bicrystal and its third vector, in our DFT code, 2 runs (72 atoms): 80 to 118 s each on 16 vCPUs (Intel Xeon 6975P-C, Intel Xeon Platinum 8375C).", "r²SCAN relaxation between two leads, in our DFT code (90 atoms): 13 s on one H100."]}